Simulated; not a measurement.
{"series": "Loss of OH from MF(OH)2 as a radical, in the gas", "what_changes": "the central atom, M", "about": "These values are gathered from the members' own records, and the series may have further members that aren't given here. A pair of members is compared in the methods that have both. The methods disagree on it if two put it in opposite orders, each by more than any stated margin, and it's otherwise too close to tell if one is within that margin. Signs are counted likewise. A percentage is null where the mean size is within the margin. Agreement between methods doesn't show that they're right.", "quantities": [{"quantity": "the reaction's enthalpy at 298 K, in kJ/mol", "methods_and_checks": ["Single points, in Gaussian bases, on PBE0-D3(BJ) structures, with shared vibrational and spin–orbit terms. CCSD(T) is in a triple-zeta basis, with MP2's correction to quadruple zeta. A member may never have been made. The check that follows covers only the members that are marked as within it. On 36 measured main-group bond enthalpies (nearly all to H, halogens or alkyls, and none of them to Ga or In), ωB97M-V is off by a mean of 10 kJ/mol (3.1%), and passes the marks that were set beforehand."], "members": [{"member": "BF(OH)2", "ωB97M-V": 622.9, "PBE0-D3(BJ)": 602.2, "r²SCAN-D4": 594.6, "ωB97M(2)": 620.0, "CCSD(T)": 618.5}, {"member": "AlF(OH)2", "ωB97M-V": 538.9, "PBE0-D3(BJ)": 511.0, "r²SCAN-D4": 514.3, "ωB97M(2)": 531.7, "CCSD(T)": 537.7}, {"member": "GaF(OH)2", "ωB97M-V": 415.0, "PBE0-D3(BJ)": 404.5, "r²SCAN-D4": 402.6, "ωB97M(2)": 423.2, "CCSD(T)": 428.9}, {"member": "InF(OH)2", "ωB97M-V": 341.6, "PBE0-D3(BJ)": 325.9, "r²SCAN-D4": 324.6, "ωB97M(2)": 346.2, "CCSD(T)": 345.0}], "agreement": {"margin": 4.0, "all methods": {"on_each_member's_sign": {"agree": 4, "disagree": 0}, "on_each_pair's_order": {"agree": 6, "disagree": 0}}, "PBE0-D3(BJ) against ωB97M-V": {"on_each_member's_sign": {"agree": 4, "disagree": 0}, "on_each_pair's_order": {"agree": 6, "disagree": 0}, "mean_difference": -18.7, "mean_absolute_difference_as_percent_of_the_mean_size": 3.9, "mean_absolute_difference_in_changes_between_members_as_percent_of_their_mean_size": 5.9}, "r²SCAN-D4 against ωB97M-V": {"on_each_member's_sign": {"agree": 4, "disagree": 0}, "on_each_pair's_order": {"agree": 6, "disagree": 0}, "mean_difference": -20.6, "mean_absolute_difference_as_percent_of_the_mean_size": 4.3, "mean_absolute_difference_in_changes_between_members_as_percent_of_their_mean_size": 5.7}, "ωB97M(2) against ωB97M-V": {"on_each_member's_sign": {"agree": 4, "disagree": 0}, "on_each_pair's_order": {"agree": 6, "disagree": 0}, "mean_difference": 0.675, "mean_absolute_difference_as_percent_of_the_mean_size": 1.2, "mean_absolute_difference_in_changes_between_members_as_percent_of_their_mean_size": 5.5}, "CCSD(T) against ωB97M-V": {"on_each_member's_sign": {"agree": 4, "disagree": 0}, "on_each_pair's_order": {"agree": 6, "disagree": 0}, "mean_difference": 2.93, "mean_absolute_difference_as_percent_of_the_mean_size": 1.2, "mean_absolute_difference_in_changes_between_members_as_percent_of_their_mean_size": 6.1}}}, {"quantity": "the length of the bond that breaks, in Å", "methods_and_checks": ["Relaxed in PBE0-D3(BJ), in the DFT code. On 33 measured gas-phase bond lengths, PBE0-D3(BJ) is off by a mean of 0.009 Å (0.5%), and passes the marks that were set beforehand."], "members": [{"member": "BF(OH)2", "PBE0-D3(BJ)": 1.361}, {"member": "AlF(OH)2", "PBE0-D3(BJ)": 1.682}, {"member": "GaF(OH)2", "PBE0-D3(BJ)": 1.753}, {"member": "InF(OH)2", "PBE0-D3(BJ)": 1.958}]}]}